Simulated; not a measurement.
{"formula": "NaLi3CoTeO6", "space_group": "C2", "property": "refractive index and optical absorption", "method": {"name": "r²SCAN+U by independent particles, moved to HSE06's gap, without excitons, local fields, phonons or spin–orbit coupling", "program": "dft", "known_error": "We have no test on magnets, and in our tests on 54 other crystals with direct gaps over 1.2 eV, it missed the refractive index measured below the gap by 3% on average."}, "notes": ["In a magnet one shift for all transitions is crude, and those within an ion's own shell, which colour many such crystals, are missing. If p, d or f levels of Te form a band edge, spin–orbit coupling mixes them, which can brighten a weak or forbidden transition, though not one that parity forbids, and can shrink the spread between polarisations.", "The onsets share the error of HSE06's gap. In our tests on 44 magnetic insulators of 3d metals, HSE06 missed the measured gap, mostly an edge of absorption, by 0.7 eV on average, and was usually too wide.", "The remaining notes are on the crystal's structure and ground state.", "In our tests on oxides, the gap in r²SCAN with a U missed measured ones by 0.5 eV on average, and was about as often too wide as too narrow.", "r²SCAN+U can choose the wrong magnetic order, or give one to a crystal that really has none."], "caution": "The crystal's structure or ground state is in some doubt; see the notes after the results.", "values": {"refractive_index_at_long_wavelengths": 1.8, "electronic_permittivity": 3.24, "refractive_index_at_589_nm": 1.83, "refractive_index_at_589_nm_by_polarisation": {"perpendicular to the ab plane": 1.79, "along b": 1.84, "along a": 1.85}, "birefringence_at_long_wavelengths": 0.053, "birefringence_at_589_nm": 0.059, "abbe_number": 43, "onset_of_direct_absorption_at_1_per_μm_eV": 4.63, "onset_above_band_gap_eV": 0.77, "onset_of_direct_absorption_at_10_per_μm_eV": 5.43, "direct_absorption_at_589_nm_per_μm": 0, "efficiency_of_an_ideal_solar_cell_0.5_μm_thick_by_direct_absorption_percent": 0.0}, "structure": {"cell": {"a": 5.242, "b": 9.128, "c": 5.305, "beta": 110.19}, "sites": [["Na", "2a", 0, 0, 0], ["Li", "2a", 0, 0.3334, 0], ["Li", "2a", 0, 0.6819, 0], ["Li", "2b", 0, 0.8481, 0.5], ["Co", "2b", 0, 0.5187, 0.5], ["Te", "2b", 0, 0.1854, 0.5], ["O", "4c", 0.2202, 0.3352, 0.7312], ["O", "4c", 0.2325, 0.188, 0.2844], ["O", "4c", 0.2382, 0.035, 0.7178]], "relaxed_in": "r²SCAN+U (U = 2.3 eV on Co)", "starting_structure": "a calculated one from the Open Quantum Materials Database"}, "ground_state": {"method": "r²SCAN+U", "program": "dft", "energy_above_hull_meV_per_atom": 7, "magnetic_order": "antiferromagnetic", "kind_of_order_is_decided_in_this_method": false}, "notes_on_the_results": {"notes": ["Every transition is moved up by 1.06 eV, which makes the least direct gap 3.90 eV, as in HSE06. The band gap in HSE06 is 3.86 eV, and without phonons nothing is absorbed between the two.", "The transition across r²SCAN+U's least direct gap is forbidden or nearly so: its Kane energy 2|p|²/m is under 0.01 eV. The first transition at that point whose mean Kane energy is 1 eV or more lies 1.55 eV higher.", "Direct absorption that is under 1 per μm, but can still matter in a thick piece, begins at the least direct gap of 3.90 eV.", "Some polarisation reaches 1 per μm at 4.56 eV, and at 5.23 eV all of them do, a spread of 0.67 eV. The first polarisation lies at 16° from a and the last at 9° from c, 63° apart. In between, the strongest absorption falls back to 0.69 per μm, at 4.88 eV.", "Up to 11 eV, the mean ε₂, smoothed by 0.1 eV, has a peak of 2.5 at 7.2 eV.", "The remaining notes are on the crystal's structure and ground state.", "The magnetic order is undecided, since the lowest states are too close to rank with confidence.", "The gap depends on the order: in r²SCAN+U and on the same k-points, another state, with a net moment of 3.0 μB per formula unit, has a gap that is 0.11 eV narrower."]}, "run_times": {"this_property": ["HSE06 single point with band energies (24 atoms, 36 k-points, bands at 5 k-points, spin-polarised): 70 s on 16 vCPUs (Intel Xeon).", "r²SCAN+U single point with independent-particle optics (24 atoms, 144 k-points, 156 bands, k·p interpolation between the k-points, spin-polarised): 3.0 min on 16 vCPUs (Intel Xeon).", "r²SCAN+U single point with independent-particle optics (24 atoms, 144 k-points, 1 k-point for the optics, 45 empty bands, spin-polarised): 69 s on 16 vCPUs (Intel Xeon).", "Together these used 85 vCPU-minutes."]}}